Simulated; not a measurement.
{"property": "core-level binding energies and their shifts (XPS)", "surface": "GaN(10-10), with one NH₂ on each top Ga and one H on each top N", "species": "What this step leaves on the surface.", "step": "First ligand exchange, on GaN(10-10), with one NH₂ on each top Ga and one H on each top N: GaMe₃ binds at N–H and loses Me as CH₄", "equation": "N–H* + GaMe₃ → N–GaMe₂* + CH₄", "notation": "A star marks what is bound to the surface. Me is methyl.", "molecules": ["GaMe₃, trimethylgallium (TMGa)", "CH₄, methane"], "structure_from": "r²SCAN+rVV10 in our DFT code relaxed it, after a search with a learned potential. In that functional the step's energy is -1.82 eV, where a negative one is downhill. That doesn't show that the step occurs, and the product may have lower forms.", "series": ["Core levels after a step on several surfaces: GaMe₃ binds at X–H and loses Me as CH₄, changing the surface", "Core levels after a step on GaN(10-10), with one NH₂ on each top Ga and one H on each top N: MMe₃ binds at N–H and loses Me as CH₄, changing the central atom M", "Core levels after a step on GaN(10-10), with one NH₂ on each top Ga and one H on each top N: GaL₃ binds at N–H and loses L as HL, changing the ligand L", "Core levels after a step on GaN(10-10), with one NH₂ on each top Ga and one H on each top N: GaMe₃ loses one Me after another, the first as it arrives from the gas, changing the number of ligands already lost"], "slab": "The slab was cut from the bulk crystal, with 4 bilayers and the same ending on its back. That and the lowest 2 bilayers are held. The best arrangements from annealing with the learned potential PET-MAD-S were at most 0.01 eV lower in DFT. Here its cell has 49 Ga, 60 N, 41 H and 2 C in all, on 0.99 nm², which makes 1.01 of the added species per nm².", "definition": "A binding energy is the energy that takes one electron out of that atom's core shell, with the other electrons relaxed and the nuclei held, as in the main line of an X-ray photoelectron spectrum (XPS). It counts from the clean face's vacuum level, with the substrate's own lines held where they are on the clean face, as spectra are aligned in practice. A measured spectrum counts from the sample's Fermi level, and so lies several eV lower, so it's the distances between the lines here, the substrate's included, that compare with one. A shift is this line less the other, so that a positive one is a higher binding energy. Its initial-state part is the change in the depth of the shell's Kohn–Sham level without a hole, and its final-state part is the rest, which is negative where the hole is better screened. Satellites, multiplets and vibrations are left out.", "method": "Plane-wave PAW DFT in VASP 6.6.1, in r²SCAN, HSE06 and PBEsol, all on that one structure, with a cutoff of 450 eV, real-space projectors, Gaussian smearing of 0.05 eV, the Γ point, and the Coulomb kernel cut off across the vacuum. The PAW files are Ga_d, N_GW, H and C. Each energy is the difference of two self-consistent total energies, with and without the hole (ΔSCF). The hole is spherical and has no spin, and the rest of the core is frozen. The runs have no spin. The electron leaves the slab. Our own classical correction turns the thin slab, with a hole in every cell, into a thick solid with one hole. It treats the hole as a charge in a layered dielectric (after Komsa and Pasquarello, Phys. Rev. Lett. 110, 095505, 2013), whose permittivity is the slab's own answer to a field in r²SCAN. With a hole the bands' fillings are held, with few or no empty bands, so VASP's warnings of too few bands and of their order are expected. The energy is minimised until a step gains under 3 meV, or for at most 16 steps (twice, if those still gain over 30), in PBEsol from the ground state's orbitals, and then in each other functional from the last one's. That aims at the state which grows out of the ground state, though where the hole pulls an empty level down, electrons can drift into it. Charges are Bader's, from critic2, and count the hole's own. They're only a rough guide to a shift, since a hole makes its atom's basin swell, and the border between two atoms of one element moves easily. So a species' gain of Bader electrons overstates what the hole draws from the slab, most of all where its atom is bonded to the surface. A bond here is a distance within about 0.4 Å of the sum of two covalent radii.", "scale": "The calculation gives only differences, so each functional is made to match one measured line of each element, which no shift depends on: Ga 2p3/2 at 1116.4 eV from the Fermi level in gallium (as given by the X-Ray Data Booklet), with HSE06 made to match r²SCAN on GaMe3 gas instead; C 1s at 290.84 eV in CH4 gas (as given by Wang and Chong, 2025); N 1s at 405.52 eV in NH3 gas (as given by Jana and Herbert, 2023). ", "known_errors": "Our lab check was on OH, water and small molecules on oxides, half of them on TiO₂. r²SCAN missed 14 measured shifts between two lines of one element in one sample by 0.30 eV on average, or 11% of their mean size (HSE06 by 0.31 eV and PBEsol by 0.29 eV), and by 1.1 at most, and had the right sign in 14 of the 14 of 0.2 eV or more. It missed 4 distances between lines of unlike elements by 0.34 eV on average, or 0.16% (HSE06 by 0.26 eV and PBEsol by 0.53 eV), and by 0.5 at most. That met our own marks. It had no case like this one, with such a species on this sort of substrate, so these values' errors may be larger. The scale of Ga is set in a metallic crystal, and carries over to other materials less well. On such scales r²SCAN's binding energies of gases were off from measurements by -0.1 to +0.1 eV for Sn, -1.2 to -0.3 eV for Ti, -1.1 to -0.3 eV for Cr, +0.3 to +0.4 eV for Fe and +0.2 to +0.9 eV for Co (at most 0.3%), and no other element was tested. A distance between such a line and another element's has that error too, and shifts between like compounds should be surer. On the molecules by which we chose the PAW files, r²SCAN's shifts differed on average from those of all-electron PySCF, whose whole core relaxes, by 0.04 eV for Ga (2%; 4 molecules; 0.29 eV in the final-state part alone), 0.05 eV for C (1%; 10 molecules; 0.03 eV in the final-state part alone) and 0.04 eV for N (1%; 8 molecules; 0.02 eV in the final-state part alone). In tests on a few insulators and semiconductors, a line moved by 0.03 eV on average and 0.16 at most with the holes twice as far apart, at the same coverage (21 holes, in PBEsol); by 0.03 eV on average and 0.10 at most with a thicker slab (9 holes, in PBEsol); by 0.01 eV on average and 0.08 at most with a finer k-mesh (15 holes, in PBEsol); by 0.03 eV on average and 0.13 at most with a cutoff of 600 eV and exact projectors (9 holes, in r²SCAN). Between our thin slabs of one compound, the distance of the substrate's own lines from each other varies by up to about 0.4 eV (0.7 in SrTiO₃). No shift of a surface species from a free molecule was checked against measurements, and such a one also has the error of the face's vacuum level. The lines are for this coverage, and include the field of the species in the other cells. In three PBEsol tests outside metals, a quarter of the coverage moved a line by 0.14 to 0.37 eV, or 14 to 27% of the species' change to the vacuum level. A line also depends on its structure: bonds 0.02 Å shorter moved one molecule's Hf 4f by 0.22 eV.", "substrate": {"about": "Its own lines are of a hole on one atom near the clean slab's middle, which is only 6 Å under its outermost atoms, moved by their initial-state shifts to the mean of that element's atoms there.", "binding_energy_eV": {"Ga 2p3/2": {"r²SCAN": 1121.02, "HSE06": 1121.1, "PBEsol": 1120.82}, "N 1s": {"r²SCAN": 401.07, "HSE06": 401.18, "PBEsol": 401.23}}, "electronic_permittivity_in_the_slab's_middle_in_r²SCAN": 5.3, "change_of_the_vacuum_level_from_the_clean_face's_in_r²SCAN_eV": 0.09}, "lines": [{"line": "Ga 2p3/2", "atom": "Ga1", "which_is": "Ga in C2H6Ga, bonded to 2 C, and to 2 N of the surface", "atoms_like_it_with_itself": 1, "bond_lengths_ang": {"C": [1.99, 2.0], "surface N": [2.0, 2.03]}, "height_over_the_clean_face's_outermost_heavy_atom_ang": 0.2, "binding_energy_eV": {"r²SCAN": 1120.97, "HSE06": 1121.02, "PBEsol": 1120.81}, "shifts": [{"from": "the substrate's own line", "eV": {"r²SCAN": -0.05, "HSE06": -0.08, "PBEsol": -0.01}, "initial-state_part_in_r²SCAN_eV": -0.29, "final-state_part_in_r²SCAN_eV": 0.24}, {"from": "free GaMe3's Ga bonded to 3 C", "eV": {"r²SCAN": -2.19, "HSE06": -2.14, "PBEsol": -2.27}, "initial-state_part_in_r²SCAN_eV": -0.67, "final-state_part_in_r²SCAN_eV": -1.52}], "in_r²SCAN": {"bader_charge_without_and_with_the_hole_e": [1.41, 1.69], "species'_gain_of_bader_electrons_with_the_hole": 0.35, "correction_for_the_hole's_images_already_included_eV": 3.79}}, {"line": "C 1s", "atom": "C2", "which_is": "C in C2H6Ga, bonded to 3 H and Ga", "atoms_like_it_with_itself": 2, "bond_lengths_ang": {"H": [1.09, 1.09, 1.09], "Ga": [1.99]}, "height_over_the_clean_face's_outermost_heavy_atom_ang": 1.3, "binding_energy_eV": {"r²SCAN": 287.96, "HSE06": 288.01, "PBEsol": 288.0}, "shifts": [{"from": "free GaMe3's C bonded to 3 H and Ga", "eV": {"r²SCAN": -1.62, "HSE06": -1.59, "PBEsol": -1.67}, "initial-state_part_in_r²SCAN_eV": -0.2, "final-state_part_in_r²SCAN_eV": -1.42}], "in_r²SCAN": {"bader_charge_without_and_with_the_hole_e": [-0.37, -1.18], "species'_gain_of_bader_electrons_with_the_hole": 0.2, "range_of_the_like_atoms'_initial-state_shifts_from_this_one_eV": [0.0, 0.06], "correction_for_the_hole's_images_already_included_eV": 3.94}}, {"line": "N 1s", "atom": "N3", "which_is": "surface N bonded to 2 H and Ga, and to Ga of the species", "atoms_like_it_with_itself": 1, "bond_lengths_ang": {"H": [1.02, 1.04], "Ga": [1.93], "species Ga": [2.03]}, "hydrogen_bonds": ["donated to N, 1.97 Å from the H"], "height_over_the_clean_face's_outermost_heavy_atom_ang": 0.0, "binding_energy_eV": {"r²SCAN": 402.76, "HSE06": 402.84, "PBEsol": 402.75}, "shifts": [{"from": "the substrate's own line", "eV": {"r²SCAN": 1.69, "HSE06": 1.66, "PBEsol": 1.51}, "initial-state_part_in_r²SCAN_eV": 0.48, "final-state_part_in_r²SCAN_eV": 1.21}], "in_r²SCAN": {"bader_charge_without_and_with_the_hole_e": [-1.41, -1.33], "correction_for_the_hole's_images_already_included_eV": 3.7}}, {"line": "N 1s", "atom": "N4", "which_is": "surface N bonded to 3 Ga, and to Ga of the species", "atoms_like_it_with_itself": 1, "bond_lengths_ang": {"Ga": [1.94, 1.94, 1.96], "species Ga": [2.0]}, "height_over_the_clean_face's_outermost_heavy_atom_ang": -1.7, "binding_energy_eV": {"r²SCAN": 401.09, "HSE06": 401.23, "PBEsol": 401.26}, "shifts": [{"from": "the substrate's own line", "eV": {"r²SCAN": 0.02, "HSE06": 0.04, "PBEsol": 0.03}, "initial-state_part_in_r²SCAN_eV": -0.03, "final-state_part_in_r²SCAN_eV": 0.05}], "in_r²SCAN": {"bader_charge_without_and_with_the_hole_e": [-1.61, -1.35], "correction_for_the_hole's_images_already_included_eV": 3.54}}], "agreement_of_the_functionals": {"shifts_whose_sign_they_agree_on": 3, "shifts_whose_sign_they_disagree_on": 0, "other_shifts_within_0.1_eV_of_zero_in_one_or_more": 2, "their_mean_span": "0.10 eV, or 9% of the shifts' mean size"}, "clean_face's_top_atoms'_binding_energies_in_r²SCAN_eV": ["N bonded to 2 H and Ga, 0.0 Å deep: 401.96", "Ga bonded to 4 N, 1.7 Å deep: 1121.12", "N bonded to H and 3 Ga, 1.8 Å deep: 401.97", "N bonded to 4 Ga, 2.7 Å deep: 401.12", "Ga bonded to 4 N, 2.7 Å deep: 1121.24"], "structure": {"about": "In Å, with z along the outward normal. The atoms with lines are numbered, and the rest of the species and the slab's nearest atoms follow.", "cell_ang": [[10.845, 0.0, 0.0], [-4.937, 9.095, 0.0], [0.0, 0.0, 26.0]], "atoms": ["Ga1 0.00 0.00 0.00", "C2 1.62 0.37 1.10", "N3 -0.89 1.81 -0.20", "N4 0.21 -0.51 -1.92", "H 1.31 1.08 1.87", "H 2.52 0.77 0.64", "H 1.91 -0.55 1.62", "C -1.18 -1.15 1.12", "H -1.92 -1.80 0.65", "H -0.54 -1.80 1.72", "H -1.72 -0.52 1.84", "H -1.69 1.91 0.42", "H -0.16 2.48 0.10", "H 2.86 1.28 -1.11", "Ga -1.32 2.32 -2.01", "Ga -1.46 -0.69 -2.89", "Ga 1.26 0.80 -2.90", "Ga 1.15 -2.22 -1.95", "H -2.79 -1.75 -1.11", "H 1.02 -2.64 0.51", "H -2.95 0.13 0.15", "H 3.73 -1.09 0.47", "H 2.31 3.06 0.26", "H -1.96 -4.36 0.44", "N 3.02 0.99 -2.08", "N -2.58 -2.06 -2.06", "H 2.55 -2.72 -0.02", "H -0.37 -4.15 0.11", "N -1.25 -4.51 -0.26", "N 1.49 3.54 -0.11", "N -3.89 0.30 -0.17", "N 4.38 -1.39 -0.25", "N 0.38 2.53 -2.91", "N 1.60 -2.96 -0.26", "H -2.48 4.38 -1.14"]}, "run_times": ["the ground state of a slab in VASP, in PBEsol and then r²SCAN and then HSE06, with its answer to a field (152 atoms): 2,109 s on 16 vCPUs (AMD EPYC).", "a core hole of a slab in VASP, in PBEsol and then r²SCAN and then HSE06, 4 runs (152 atoms): 975 to 1,991 s each on 16 vCPUs (AMD EPYC, Intel Xeon)."]}